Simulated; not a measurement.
{"formula": "BaMgP2O7", "space_group": "P2_1/c", "property": "elastic stiffness", "method": {"name": "r²SCAN, from the stresses under strains of about 1% with the atoms relaxed, at 0 K", "program": "dft", "known_error": "In our tests of r²SCAN on semiconductors and insulators without moments, the bulk modulus was typically 6% from the measured one (167 crystals), and the shear modulus 4%, mostly too high (57)."}, "notes": ["The constants are the independent ones, in Voigt's notation, with x along a and y in the plane of a and b.", "The first three moduli are a polycrystal's, as Hill's means of Reuss's and Voigt's bounds, and they give the sound speeds and the Debye temperature. The hydrostatic bulk modulus is a single crystal's, in the limit of zero pressure. The minimum conductivity is Cahill's estimate of what vibrations alone would carry in the same solid fully disordered, at high temperature, and isn't the crystal's.", "An elastically stable crystal can still have unstable vibrations.", "The remaining notes are on the crystal's structure and ground state.", "The gap in r²SCAN is typically 20 to 30% too narrow, by our tests."], "values": {"bulk_modulus_GPa": 63.9, "shear_modulus_GPa": 34.6, "young_modulus_GPa": 87.9, "poisson_ratio": 0.27, "elastically_stable": true, "elastic_constants_GPa": {"C11": 114, "C12": 50.0, "C13": 49.4, "C22": 154, "C23": 45.7, "C33": 62.8, "C44": 39.1, "C55": 37.4, "C66": 52.1, "C15": -5.5, "C25": -4.7, "C35": 2.3, "C46": 3.3}, "density_g_per_cm3": 3.73, "hydrostatic_bulk_modulus_GPa": 58.8, "bulk_modulus_bounds_GPa": [58.8, 69.0], "shear_modulus_bounds_GPa": [31.1, 38.1], "universal_anisotropy_index": 1.3, "bulk_over_shear_modulus": 1.85, "young_moduli_along_x_y_z_GPa": [72.3, 117, 36.3], "linear_compressibilities_along_x_y_z_per_TPa": [2.46, 1.96, 12.6], "longitudinal_sound_speed_km_per_s": 5.43, "transverse_sound_speed_km_per_s": 3.05, "mean_sound_speed_km_per_s": 3.39, "debye_temperature_K": 423, "minimum_lattice_thermal_conductivity_W_per_m_K": 1.1}, "structure": {"cell": {"a": 5.494, "b": 8.567, "c": 13.722, "beta": 112.14}, "sites": [["Ba", "4e", 0.0569, 0.3737, 0.2967], ["Mg", "4e", 0.3339, 0.1643, 0.1243], ["P", "4e", 0.3047, 0.6848, 0.5182], ["P", "4e", 0.3978, 0.5615, 0.1683], ["O", "4e", 0.0664, 0.655, 0.4189], ["O", "4e", 0.2543, 0.6423, 0.0554], ["O", "4e", 0.2934, 0.6353, 0.2471], ["O", "4e", 0.3094, 0.0978, 0.2917], ["O", "4e", 0.3266, 0.5774, 0.6095], ["O", "4e", 0.3244, 0.1084, 0.6531], ["O", "4e", 0.4385, 0.1888, 0.9997]], "relaxed_in": "r²SCAN", "starting_structure": "a measured one from the Crystallography Open Database"}, "ground_state": {"method": "r²SCAN", "program": "dft", "energy_above_hull_meV_per_atom": 0, "magnetic_order": "none"}, "run_times": {"this_property": ["r²SCAN relaxation in a fixed cell for the elastic constants, 9 runs (44 atoms, 36 k-points): from 19 s (2 steps) to 68 s (7 steps) on 16 vCPUs (AMD EPYC), summing to 7.6 min."]}}